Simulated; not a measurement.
{"formula": "UFeGeN", "space_group": "P4/nmm", "property": "Bader charges", "method": {"name": "r²SCAN, with Bader's analysis of the density", "program": "our DFT code", "known_error": "In our tests on over 100 crystals, our DFT code's and VASP's mean charges of an element differed by 0.01 e in the median, and by about 0.3 e at most, in perchlorates, where our DFT code's match a calculation with all the electrons."}, "notes": ["A Bader charge is not an oxidation state: in a salt it's usually smaller, and in an alloy it also counts how the atoms share the space.", "Our own script averages the atoms' charges, and gives any maximum of the density on a bond between two like atoms of a non-metal or metalloid to those atoms.", "Electrons between the atoms, as in an electride, count as an atom's unless the density has a maximum there.", "The values leave out spin–orbit coupling.", "The remaining notes are on the crystal's structure and ground state.", "A partly filled 5f shell has several states in r²SCAN, and a calculation can end in one that is up to 0.1 eV per atom above the lowest, with another gap and another ranking of the magnetic orders. In our tests, r²SCAN's volumes for metals with moments on uranium ran from 4% too small to 7% too large. In our tests against measurement, r²SCAN bound U₂N₃ too strongly, by 0.12 to 0.15 eV per atom, though it had UN's formation energy right.", "DFT can miss strong correlation in the 5f bands of uranium, so the real states at the Fermi level may be quite different.", "r²SCAN can give a metal moments that are too large, or that the real one lacks, and can choose the wrong order."], "caution": "The crystal's structure or ground state is in some doubt; see the notes after the results.", "structure": {"origin_choice": 2, "cell": {"a": 3.834, "c": 8.519}, "sites": [["U", "2c", 0.25, 0.25, 0.3627], ["Fe", "2a", 0.75, 0.25, 0], ["Ge", "2c", 0.25, 0.25, 0.8204], ["N", "2b", 0.75, 0.25, 0.5]], "relaxed_in": "r²SCAN", "starting_structure": "a calculated one from the Alexandria database"}, "values": {"mean_charges_e": {"U": 2.09, "Fe": 0.22, "Ge": -0.84, "N": -1.47}, "mean_basin_volumes_Å3": {"U": 17.6, "Fe": 13.6, "Ge": 20.5, "N": 10.9}}, "ground_state": {"method": "r²SCAN", "program": "our DFT code", "energy_above_hull_meV_per_atom": 14, "magnetic_order": "ferromagnetic"}, "notes_on_the_results": {"notes": ["The remaining notes are on the crystal's structure and ground state.", "The ground state's moments on uranium are the spins alone, without the orbital moments that spin–orbit coupling brings. The real moments on uranium, and their order, may be quite different, and in many such metals they vanish."]}, "run_times": {"this_property": ["Our DFT code, r²SCAN single point with Bader charges (8 atoms, 648 k-points, spin-polarised): 2.3 min on 4 vCPUs (Intel Xeon)."]}}